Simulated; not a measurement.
{"formula": "HfPdSb", "space_group": "Pnma", "property": "dilute substitutional solute", "of": {"solute": "Pt"}, "method": {"name": "r²SCAN supercell, relaxed in a fixed cell and corrected for its strain", "program": "dft", "known_error": "In pure non-magnetic metals, plain r²SCAN missed 22 measured heats of solution by 0.13 eV on average and up to 0.5, 32 changes of volume by 0.6 Å³ and up to 3.8, with transition metals' the worst, and 18 bindings with a vacancy by 0.07 eV and up to 0.2, and all three heats at saturation were 0.3 to 0.7 eV too high; no compound was checked."}, "notes": ["One atom of Pt took the place of one of Sb or Pd or Hf in a supercell of 48 atoms that repeats every 10.4 Å, and the atoms were relaxed in the fixed cell. Each of three unlike sites was calculated.", "The values leave out spin–orbit coupling."], "structure": {"cell": {"a": 6.642, "b": 4.393, "c": 7.951}, "sites": [["Hf", "4c", 0.0166, 0.25, 0.2078], ["Pd", "4c", 0.1662, 0.25, 0.5754], ["Sb", "4c", 0.2578, 0.25, 0.9]], "relaxed_in": "r²SCAN", "starting_structure": "a calculated one from the Materials Cloud three-dimensional crystals database, as copied in the data set Massive Atomic Diversity"}, "values": {"replaces": "Sb", "heat_of_solution_from_its_element_eV": -1.71, "chemical_potential_of_the_replaced_atom_for_that_heat_from_its_element_eV": -0.64, "heat_of_solution_at_saturation_eV": 0.13, "change_of_volume_Å3_per_solute_atom": -0.3}, "ground_state": {"method": "r²SCAN", "program": "dft", "energy_above_hull_meV_per_atom": 117, "magnetic_order": "none"}, "notes_on_the_results": {"notes": ["Its heat of solution on Sb is −1.71 eV, counted from fcc Pt (space group Fm-3m), so dissolving it gives off heat. By these energies the host lies above a mixture of other phases, and so can't grow in equilibrium. The conditions that those would set stand in for its growth, with a chemical potential, counted from the element at 0 K, of −0.64 eV for Sb. The heat would be −1.00 eV on Pd and 0.28 eV on Hf. At saturation the heat on Sb is 0.13 eV, with chemical potentials, counted from the elements at 0 K, of −1.84 eV for Pt and −0.64 eV for Sb, in equilibrium with solid HfSb from the Materials Project and solid HfPt from the Materials Project. The higher the heat at saturation, the less dissolves. The host lies 117 meV per atom above its competing phases of other formulas, and is taken as level with them for the chemical potentials, which is a convention: setting them by the host and some of those phases could move a heat by many times that much.", "With the Pt on Sb, relaxing moves the nearest atoms: 4 Pd by 0.10 Å outwards on average; 5 Hf by 0.20 to 0.31 Å inwards. The Pt ends 0.05 Å off the site, and as nearest neighbours has 5 Hf at 2.66 to 2.83 Å and 4 Pd at 2.73 to 2.82 Å. By the cell's stress and the host's bulk modulus, each atom of Pt would shrink the crystal by 0.3 Å³, or 1% of a mean atom's volume. The Pt has next to no moment.", "On Pd the Pt would change the volume by +0.2 Å³, and has 4 Sb at 2.67 to 2.74 Å and 6 Hf at 3.02 to 3.20 Å. On Hf it would change the volume by +6.3 Å³, ends 1.27 Å off the site, and has 3 Sb at 2.52 to 2.72 Å, 3 Pd at 2.75 to 3.00 Å and 2 Hf at 2.94 Å.", "No site between the atoms was calculated. Each cell was relaxed again after the Pt had been pushed 0.3 Å off its place, so that no symmetry could hold it. That gained no more than 0.02 eV. A lower form may still have been missed. Zero-point motion and the entropy of vibrations are left out."]}, "run_times": {"this_property": ["Choice of a supercell: 2 s on 16 vCPUs (AMD EPYC).", "r²SCAN single point, 9 runs: from 23 s (12 atoms, 768 k-points) to 8.3 min (48 atoms, 192 k-points) on 16 vCPUs, summing to 21 min.", "r²SCAN relaxation in a fixed cell, 9 runs (48 atoms, 16 k-points): from 44 s to 1.9 min (both of those: 5 steps) on 16 vCPUs, summing to 9.9 min.", "Together these used 8.2 vCPU-hours.", "Its runs, timed or not, include those on the perfect crystal, but not any shared ones behind its elements' energies and its competing phases."]}}